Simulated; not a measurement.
{"property": "energy of a planar fault", "host": "AlAs", "host_structure": "zinc-blende", "fault": "extrinsic stacking fault on (1 1 1)", "series": ["The extrinsic stacking fault on (1 1 1) in zinc-blende crystals", "Planar faults in zinc-blende AlAs"], "definition": "The energy is the excess over the perfect crystal, for each unit of the fault's area.", "method": "r²SCAN, with plane waves and PAW, in a periodic cell of 32 atoms with no vacuum, and one fault in its 52 Å. The stacking defines the structure, so none was searched for. The atoms and the cell relaxed along the normal, keeping the threefold symmetry. The plane waves faded out smoothly about a cutoff of 390 eV, with Gaussian smearing of 0.01 eV, and energies are taken to zero width. It was relaxed on 7×7×1 k-points, and its energy is on 12×12×1. The DFT code's search for lower electronic states ran on each final structure, and included magnetic ones. HSE06, PBEsol and LDA repeated it as single points on r²SCAN's structures, at 300, 300 and 300 eV. The structures were scaled by 0.999 for PBEsol and 0.991 for LDA, which brings the pure host to that functional's own volume. HSE06 took the coarser mesh, and its energies add r²SCAN's change from that to the finer one. TASK gave band edges alone. There is no spin–orbit coupling, and no vibration or temperature. Neighbours are listed out to 3.00 Å, or to 1.22 times the nearest one's distance if that is more.", "known_errors": "Against measured intrinsic, I2 and single Shockley faults in 20 semiconductors, the median error was 10% (6 mJ/m²) in r²SCAN, 11% in HSE06, 18% in PBEsol and 29% in LDA. r²SCAN missed by a factor of 1.7 to 4.6 in ZnO, where it was low, and in GaN, InN, BeO, ZnS and ZnSe, where it was high. Other stackings' energies weren't checked. Cells half as long again moved 14 faults' energies by 1.2 mJ/m² (0.5%) on average, and at most by 9 (2.5%).", "fault_energy_mJ_per_m2": {"r2SCAN": 24.5, "HSE06": 21.1, "PBEsol": 15.2, "LDA": 16.2}, "agreement": "The methods agree on the sign. They span 9.3, or 48% of their mean size.", "band_edges": {"about": "These are one-electron levels of the repeated cell, with no exciton. Each shift is from the perfect crystal's edge, aligned by the atoms' potentials midway between faults, and a narrowing over the gap means that the bands overlap. r²SCAN looked for the edges at the crystal's valleys and along lines of the plane's zone, and the other functionals took its best k-points, which are in the cell's first two reciprocal vectors. A share is a level's within 6 Å of a fault's middle, where 25% of the atoms lie. A level that the fault binds weakly or repels depends on the faults' spacing, and on the field that their steps of potential leave between them. A shift away from the gap comes from the repetition, and a lone fault has none. Against 12 measured falls of an exciton's energy at stacking faults, HSE06's narrowing had a median error of 23% (0.03 eV). It was within 15% for six of seven faults in 4H-SiC and 78% too large for the (4,1) fault, and 31 to 52% too small in GaN, ZnO and GaAs. Other boundaries' levels weren't checked. Cells half as long again moved five narrowings by 0.02 eV (14%) on average, and more than doubled 3C-SiC's, which is polar.", "HSE06": {"perfect_gap_eV": 2.088, "narrowing_eV": -0.008, "last_filled_level": {"shift_eV": 0.022, "share_near_a_fault": 0.57, "k_in_the_plane": [0.0, 0.0]}, "first_empty_level": {"shift_eV": 0.03, "share_near_a_fault": 0.07, "k_in_the_plane": [0.5, 0.0]}}, "r2SCAN": {"perfect_gap_eV": 1.812, "narrowing_eV": -0.009, "last_filled_level": {"shift_eV": 0.02, "share_near_a_fault": 0.55, "k_in_the_plane": [0.0, 0.0]}, "first_empty_level": {"shift_eV": 0.029, "share_near_a_fault": 0.07, "k_in_the_plane": [0.5, 0.0]}}, "TASK": {"perfect_gap_eV": 2.463, "narrowing_eV": -0.014, "last_filled_level": {"shift_eV": 0.02, "share_near_a_fault": 0.5, "k_in_the_plane": [0.0, 0.0]}, "first_empty_level": {"shift_eV": 0.034, "share_near_a_fault": 0.05, "k_in_the_plane": [0.5, 0.0]}}, "agreement_on_the_narrowing": "A method is within 0.01 of zero, so the sign is unsure. They span 0.006, or 58% of their mean size."}, "rise_in_an_electron's_potential_energy_across_the_fault_towards_the_cation_face_eV": {"r2SCAN": 0.049, "HSE06": 0.052, "PBEsol": 0.048, "LDA": 0.045}, "at_the_fault_r2SCAN": {"energy_for_each_cell_of_the_plane_meV": 21.4, "area_of_that_cell_ang2": 13.96, "on_the_coarser_mesh_mJ_per_m2": 24.6, "expansion_along_the_normal_ang": 0.022, "before_relaxing_mJ_per_m2": 25.4, "layers_by_cubic_or_hexagonal_stacking": "ccccccchchcccccc", "nearest_inequivalent_atoms": [{"element": "As", "height_ang": -5.34, "stacking": "cubic", "neighbours_ang": "4 Al at 2.460", "bader_charge_e": -2.11}, {"element": "Al", "height_ang": -4.52, "stacking": "hexagonal", "neighbours_ang": "3 As at 2.461, 1 As at 2.467", "bader_charge_e": 2.11}, {"element": "As", "height_ang": -2.05, "stacking": "hexagonal", "neighbours_ang": "3 Al at 2.459, 1 Al at 2.467", "bader_charge_e": -2.11}, {"element": "Al", "height_ang": -1.23, "stacking": "cubic", "neighbours_ang": "4 As at 2.459", "bader_charge_e": 2.11}, {"element": "As", "height_ang": 1.23, "stacking": "cubic", "neighbours_ang": "4 Al at 2.460", "bader_charge_e": -2.11}, {"element": "Al", "height_ang": 2.05, "stacking": "hexagonal", "neighbours_ang": "3 As at 2.461, 1 As at 2.467", "bader_charge_e": 2.11}, {"element": "As", "height_ang": 4.52, "stacking": "hexagonal", "neighbours_ang": "3 Al at 2.459, 1 Al at 2.467", "bader_charge_e": -2.11}, {"element": "Al", "height_ang": 5.34, "stacking": "cubic", "neighbours_ang": "4 As at 2.459", "bader_charge_e": 2.11}]}, "perfect_crystal_r2SCAN": {"space_group": "F-43m (216)", "unstrained_cell_to_which_the_indices_refer": {"a_ang": 5.679, "b_ang": 5.679, "c_ang": 5.679, "alpha": 90.0, "beta": 90.0, "gamma": 90.0}, "bulk_modulus_at_fixed_shape_and_sites_GPa": 76, "unstrained_gap_eV": 1.81, "atoms": [{"element": "As", "neighbours_ang": "4 Al at 2.459", "bader_charge_e": -2.11}, {"element": "Al", "neighbours_ang": "4 As at 2.459", "bader_charge_e": 2.11}]}, "structure_r2SCAN": {"space_group": "P3m1 (156)", "cell_ang": [[4.016, 0.0, 0.0], [2.008, 3.478, 0.0], [0.0, 0.0, 52.481]], "atoms_ang": ["Al 0.000 0.000 -0.011", "As 0.000 0.000 2.448", "Al 4.016 2.318 3.268", "As 4.016 2.318 5.727", "Al 2.008 1.159 6.546", "As 2.008 1.159 9.006", "Al 0.000 0.000 9.825", "As 0.000 0.000 12.284", "Al 4.016 2.318 13.104", "As 4.016 2.318 15.563", "Al 2.008 1.159 16.382", "As 2.008 1.159 18.841", "Al 0.000 0.000 19.661", "As 0.000 0.000 22.119", "Al 4.016 2.318 22.945", "As 4.016 2.318 25.412", "Al 0.000 0.000 26.230", "As 0.000 0.000 28.688", "Al 2.008 1.159 29.514", "As 2.008 1.159 31.981", "Al 0.000 0.000 32.799", "As 0.000 0.000 35.258", "Al 4.016 2.318 36.077", "As 4.016 2.318 38.536", "Al 2.008 1.159 39.355", "As 2.008 1.159 41.815", "Al 0.000 0.000 42.634", "As 0.000 0.000 45.093", "Al 4.016 2.318 45.913", "As 4.016 2.318 48.372", "Al 2.008 1.159 49.191", "As 2.008 1.159 51.650"]}, "run_times": ["r²SCAN relaxation of the perfect crystal, in the DFT code (2 atoms): 7 s on 8 vCPUs (AMD EPYC).", "r²SCAN relaxation of a fault, with single points of it and of the perfect crystal, in the DFT code (32 atoms): 320 s on 16 vCPUs (Intel Xeon).", "HSE06 single points on r²SCAN's structures, in the DFT code (32 atoms): 422 s on 16 vCPUs (Intel Xeon).", "PBEsol search for the perfect crystal's volume, in the DFT code (2 atoms): 4 s on 8 vCPUs (AMD EPYC).", "PBEsol single points on r²SCAN's structures, in the DFT code (32 atoms): 69 s on 16 vCPUs (Intel Xeon 6975P-C).", "LDA search for the perfect crystal's volume, in the DFT code (2 atoms): 10 s on 8 vCPUs (Intel Xeon).", "LDA single points on r²SCAN's structures, in the DFT code (32 atoms): 130 s on 16 vCPUs (Intel Xeon).", "TASK single points on r²SCAN's structures, in the DFT code (32 atoms): 351 s on 16 vCPUs (Intel Xeon)."]}